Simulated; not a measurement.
{"formula": "Li4TaO5", "space_group": "I4/m", "property": "surface energy and work function", "of": {"face": "(1 0 0)", "terminations": ["Li, with O at 0.20 Å beneath it as cut", "LiO, with TaO at 0.54 Å beneath it as cut"]}, "method": {"name": "r²SCAN on a slab", "program": "dft", "known_error": "In our r²SCAN tests on four faces of Fe and Ni, work functions were 0.25 to 1.0 eV too low, and Fe's mean surface energy matched measurement; other magnets' are untested."}, "notes": ["The slab was started in the crystal's magnetic order, and no other was tried at the face.", "The surface stress is rough: in our test on one face of a metal, it went from 0.8 to 1.9 N/m with the mesh and the thickness.", "The cut breaks 25.8 Li–O (2.03 to 2.34 Å) and 3.7 Ta–O (1.96 Å) bonds per nm², for the two new faces together.", "The slab's two sides differ, so its energy and stress are their means, and any pair of numbers is in the order of the terminations.", "The slab is bare and stoichiometric. A learned potential (PET-OMat) chose its cut and starting positions, from which r²SCAN relaxed it, with its middle held. A reconstruction may have been missed, and no other thickness was tried.", "The values leave out spin–orbit coupling.", "The remaining notes are on the crystal's structure and ground state.", "r²SCAN can give a metal moments that are too large, or that the real one lacks, and can choose the wrong order."], "caution": "Some of these results are doubtful; see the notes after them.", "structure": {"cell": {"a": 6.656, "c": 4.074}, "sites": [["Li", "8h", 0.1875, 0.4229, 0], ["Ta", "2a", 0, 0, 0], ["O", "2b", 0, 0, 0.5], ["O", "8h", 0.0838, 0.7176, 0]], "relaxed_in": "r²SCAN", "starting_structure": "a calculated one from the Alexandria database", "slab": {"atoms": 40, "thickness_A": 13.3, "surface_cell": {"a": 4.07, "b": 6.66, "gamma": 90.0}}}, "values": {"mean_surface_energy_J_per_m2": 0.62, "work_function_eV": [5.76, 6.08], "mean_tensile_surface_stress_averaged_over_directions_N_per_m": 0.5, "outer_atoms_move_out_from_slab_middle_A": [{"Li": -0.22}, {"Li": 0.11, "O": 0.15}]}, "ground_state": {"method": "r²SCAN", "program": "dft", "energy_above_hull_meV_per_atom": 110, "magnetic_order": "ferromagnetic"}, "notes_on_the_results": {"notes": ["Relaxed in a learned potential, the crystal itself gains a little by distorting, which may have lowered this surface energy by up to 0.04 J/m².", "The remaining notes are on the crystal's structure and ground state.", "The crystal's carriers and moments are those of holes in its anions' p bands. A functional without exact exchange spreads such holes too far, and so can a hybrid on the same symmetric structure. A real crystal would probably trap them, on single anions or in bonds between two, and not be a magnetic metal."]}, "run_times": {"this_property": ["The learned potential PET-OMat, first guess at the structure, which DFT may not use (10 atoms): 8 s on 4 vCPUs (Intel Xeon).", "The learned potential PET-OMat, screening and relaxations of candidate slabs, 3 runs (at most 96 atoms): from 83 s (1 face) to 4.8 min (14 faces) on 16 vCPUs, summing to 8.3 min.", "r²SCAN relaxation in a fixed cell, 4 runs (spin-polarised, cell with vacuum): from 26 s (30 atoms, 81 k-points, 7 steps) to 7.3 min (60 atoms, 30 k-points, 18 steps) on 16 vCPUs, summing to 14 min.", "r²SCAN single point (30 atoms, 196 k-points, spin-polarised, cell with vacuum): 4 s on one H100 GPU.", "r²SCAN single point, 5 runs (spin-polarised): from 19 s (10 atoms, 2,299 k-points) to 4.4 min (60 atoms, 63 k-points, cell with vacuum) on 16 vCPUs, summing to 8.8 min.", "r²SCAN single point, 2 runs (10 atoms, spin-polarised): 53 s (14×14×14 k-mesh) and 2.7 min (2,520 k-points) on 4 vCPUs (Intel Xeon 6975P-C).", "Together these used 8.6 vCPU-hours and 4 s of an H100.", "These runs were for 4 cuts of its faces together."]}}